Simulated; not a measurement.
{"formula": "RbZnNiCl6", "space_group": "C2", "property": "effective masses", "method": {"name": "r²SCAN+U+rVV10 without spin–orbit coupling or phonons, as the bare bands' conductivity masses, averaged over each edge's carriers at 300 K", "program": "The DFT code and BoltzTraP2 26.3.1"}, "notes": ["A carrier's mass is the harmonic mean over directions.", "The distance to the next band is the least at one k-point, among the states within 0.1 eV of the edge.", "The moments are held in their order, which a real crystal may have lost at 300 K. Another order, even of nearly the same energy, can halve or double a heavy mass.", "Values are capped at 50 mₑ. A heavier mass is only rough, and the interpolation's noise can make it far too light.", "These masses can depend strongly on the U, and with the same U two codes differed by a quarter in one of our tests. Real carriers in such a crystal may hop as small polarons, which are left out.", "The remaining notes are on the crystal's structure and ground state.", "In our tests on five chlorides and bromides, the gap in r²SCAN with a U was up to 1.5 eV too narrow.", "r²SCAN+U+rVV10 can choose the wrong magnetic order, or give one to a crystal that really has none."], "caution": "Some of these results are doubtful; see the notes after them.", "values": {"electron_mass_mₑ": 4.8, "electron_masses_by_direction_mₑ": {"along b": 1.6, "at 3° from the normal to the bc plane": "over 50", "at 3° from c": "over 50"}, "electron_density_of_states_mass_mₑ": 10, "effective_density_of_conduction_states_at_300_K_per_cm3": 8.4e+20, "distance_to_the_next_conduction_band_of_its_spin_eV": 1.82, "hole_mass_mₑ": 14, "hole_masses_by_direction_mₑ": {"along a": 5.1, "along b": "over 50", "normal to the ab plane": "over 50"}, "hole_density_of_states_mass_mₑ": 15, "effective_density_of_valence_states_at_300_K_per_cm3": 1.5e+21, "distance_to_the_next_valence_band_of_its_spin_eV": 0.04}, "structure": {"cell": {"a": 6.37, "b": 10.29, "c": 7.334, "beta": 93.06}, "sites": [["Rb", "2a", 0, 0, 0], ["Zn", "2b", 0, 0.3251, 0.5], ["Ni", "2b", 0, 0.6736, 0.5], ["Cl", "4c", 0.1362, 0.5143, 0.6797], ["Cl", "4c", 0.1756, 0.8216, 0.6774], ["Cl", "4c", 0.1963, 0.1881, 0.6991]], "relaxed_in": "r²SCAN+U+rVV10 (U = 2.4 eV on Ni)", "starting_structure": "a calculated one from the Alexandria database"}, "ground_state": {"method": "r²SCAN+U+rVV10", "program": "dft", "energy_above_hull_meV_per_atom": 112, "magnetic_order": "antiferromagnetic"}, "notes_on_the_results": {"notes": ["Electrons: 1.63 mₑ along b, 190 at 3° from the normal to the bc plane and 1300 at 3° from c, with a harmonic mean of 4.83. Their density-of-states mass, with all bands and valleys, is 10.4 mₑ. At the edge's own wavevector, the next band of its spin lies 1.90 eV higher. Among the states within 0.1 eV of the edge, that vertical distance falls to about 1.82 eV.", "Holes: 5.10 mₑ along a, 60 along b and 180 normal to the ab plane, with a harmonic mean of 13.7. Their density-of-states mass, with all bands and valleys, is 15.3 mₑ. At the edge's own wavevector, the next band of its spin lies 0.16 eV lower. Among the states within 0.1 eV of the edge, that vertical distance falls to about 0.04 eV.", "The gap of these bands, 0.51 eV, is well under HSE06's, 1.50, but HSE06 can overstate the gaps of such compounds, so either may be the nearer.", "The real crystal may be a metal, without these band edges.", "The magnetic cell is twice as large as the crystal's primitive cell. That folds the bands, so the next band can be the same one, brought from another wavevector."], "on_the_method": {"known_error": "We have no test on magnets or on bands as narrow as its electrons' and holes', whose masses depend strongly on the functional and the U, and whose real carriers often hop as small polarons."}}, "run_times": {"this_property": ["r²SCAN+U+rVV10 single point with band energies, 6 runs (18 atoms, 96 k-points, spin-polarised): from 12 s (bands at 2 k-points) to 4.6 min (bands at 271 k-points) on 16 vCPUs, summing to 15 min.", "BoltzTraP2, band interpolation and Boltzmann transport (18 atoms, 18 bands, 275 irreducible k-points): 8 s on 4 vCPUs (AMD EPYC).", "Together these used 4.0 vCPU-hours."]}}